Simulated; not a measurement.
{"formula": "UNpCl6", "space_group": "R-3", "property": "magnetic ground state among collinear orders", "method": {"name": "r²SCAN+U (U = 1 eV on uranium)", "program": "dft", "known_error": "On oxides and halides of Ce and uranium we have tested it on only two measured magnets, which are too few to give its error."}, "notes": ["The moments are spins alone, and a site's is that within a sphere whose radius is about 0.4 of its atom's shortest bond.", "The values with spin–orbit coupling rest on a further run, with no atom moved and the spins started along c. All the others leave it out. A small change in an actinide's spin doesn't show that the coupling matters little.", "A partly filled 5f shell has several states in r²SCAN, and a calculation can end in one that is up to 0.1 eV per atom above the lowest, with another gap and another ranking of the magnetic orders.", "The moments on uranium and neptunium are the spins alone, without the orbital moment, which opposes the spin and is usually as large or larger. The real moments on uranium and neptunium, and their order, may be quite different, or they may vanish.", "r²SCAN puts the filled 5f levels of neptunium too high and the empty ones too low, so the real gap may be much wider than r²SCAN's, as it was by 1.5 to 2 eV in our tests of three dioxides."], "caution": "Some of these results are doubtful; see the notes after them.", "structure": {"cell": {"a": 6.708, "c": 19.547}, "sites": [["U", "3a", 0, 0, 0], ["Np", "3b", 0, 0, 0.5], ["Cl", "18f", -0.0043, 0.3309, 0.7494]], "relaxed_in": "r²SCAN+U (U = 1 eV on uranium)", "starting_structure": "a calculated one from the Alexandria database"}, "values": {"magnetic_order": "ferromagnetic", "kind_of_order_is_decided_in_this_method": true, "net_moment_μB_per_formula_unit": 7.0, "magnetisation_T": 0.32, "site_moments_μB": {"U": 2.72, "Np": 3.71}, "with_spin_orbit": {"sizes_of_spin_moments_μB": {"U": 2.62, "Np": 3.57}, "net_spin_moment_μB_per_formula_unit": 6.78}, "without_it_on_the_same_k_points": {"sizes_of_spin_moments_μB": {"U": 2.72, "Np": 3.71}, "net_spin_moment_μB_per_formula_unit": 7.0}}, "ground_state": {"method": "r²SCAN+U", "program": "dft", "energy_above_hull_meV_per_atom": 93}, "notes_on_the_results": {"notes": ["By their coarse meshes of k-points, the list's energies can be several meV off.", "This is the lowest state found from eight collinear starts. The list's distances and energies, per U or Np atom, are from rougher runs with fewer k-points, on the structure relaxed from parallel spins. With the full k-points, and relaxed only where that promised a gain, the best other state of short period (spins opposed in 1/3 of the Np–U pairs at 5.06 Å, 2/3 of U–U at 6.71 Å and 2/3 of Np–Np at 6.71 Å) lies 3.0 meV per U or Np atom higher. An order that turns over less often, as with two layers up and two down, or unevenly, as with one spin in four, lies closer to parallel spins, at +2.2 meV per U or Np atom with the full k-points, but isn't counted as the best other state. The list leaves out further states, from +4.2 up. In the list, the state at +335 is a metal.", "The electrons with a U may settle in several states, and this is the lowest that a search found in this cell."]}}